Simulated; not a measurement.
{"formula": "KEuP3O9", "space_group": "P-6c2", "property": "band gap", "method": {"name": "HSE06, without phonons or spin–orbit coupling", "program": "our DFT code", "known_error": "In our tests on three rock-salt chalcogenides of divalent europium, HSE06's gap was 1 to 1.5 eV narrower than the measured one, and we have no test on its other compounds."}, "notes": ["With divalent europium this gap depends on the code: VASP's is usually about 0.3 eV narrower than our DFT code's.", "HSE06 with spin–orbit coupling isn't set up here for magnets.", "The remaining notes are on the crystal's structure and ground state.", "r²SCAN can make the volume of a compound of divalent Eu 5% too small.", "r²SCAN puts europium's filled 4f states too high, so the real gap may be much wider than r²SCAN's.", "r²SCAN can choose the wrong magnetic order, or give one to a crystal that really has none."], "caution": "The crystal's structure or ground state is in some doubt; see the notes after the results.", "values": {"band_gap_eV": 2.62, "gap_type": "direct", "valence_top_at": "Γ", "conduction_bottom_at": "Γ", "least_direct_gap_eV": 2.62, "band_gap_with_spin_orbit_eV": null}, "structure": {"cell": {"a": 6.933, "c": 10.7}, "sites": [["K", "2a", 0, 0, 0], ["Eu", "2c", "1/3", "2/3", 0], ["P", "6k", 0.4304, 0.0746, 0.25], ["O", "6k", 0.449, 0.3142, 0.25], ["O", "12l", 0.0401, 0.3649, 0.1306]], "relaxed_in": "r²SCAN", "starting_structure": "a guess, made by putting other elements into another crystal's structure, and relaxing or resizing it with learned potentials"}, "ground_state": {"method": "r²SCAN", "program": "our DFT code", "energy_above_hull_meV_per_atom": 38, "band_gap_eV": 0.39, "magnetic_order": "ferromagnetic", "kind_of_order_is_decided_in_this_method": false}, "notes_on_the_results": {"notes": ["Both edges belong to the majority spin.", "The valence bands are as high at K, to within 0.01 eV.", "The remaining notes are on the crystal's structure and ground state.", "Going by its formulas, the lowest mixture of competing phases holds more trivalent Eu than the crystal does. r²SCAN binds that ion too weakly, and so puts the crystal too low against that mixture.", "The magnetic order is undecided, since the lowest states are too close to rank with confidence.", "The gap depends on the order: in r²SCAN and on the same k-points, another state, with opposed spins and no net moment, has a gap that is 0.07 eV wider."]}, "run_times": {"this_property": ["Our DFT code, HSE06 single point with band energies (28 atoms, 18 k-points, bands at 2 k-points, spin-polarised): 48 s on 16 vCPUs (AMD EPYC)."]}}